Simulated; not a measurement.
{"material": "amorphous Be₀.₆Ta₀.₄O₁.₆ on GaN", "family": "amorphous insulators on GaN and silicon carbide", "design": {"channel": "GaN", "host": "Be", "guest": "Ta", "share": 0.4, "nitrogen": 0}, "what": "one periodic stack of amorphous Be₀.₆Ta₀.₄O₁.₆ and GaN(0001), with two interfaces", "formula": "Be27Ga120Ta18H18N120O81", "method": "Quenched from the melt with the learned potential PET-MAD, and partly relaxed in r²SCAN with the channel's inner planes held. The barriers use this stack's line-up, HSE06 edges for the channel, and dielectric-dependent PBE0 edges for the vibrating glass. The channel is two mirrored halves, whose backs are capped with hydrogen and face each other across a gap.", "check_against_measurements": {"summary": "Barriers for holes were compared with 18 photoemission values from three groups, mostly of simple oxides on GaN. A change of insulator within one group's values was 0.63 eV off, against 1.03 eV for predicting no change, but among the metal oxides alone it was hardly better than predicting no change. Barriers for electrons failed the same check (1.6 eV off, no better than no change), and oxynitrides, the interface's own dipole and the other properties are unchecked.", "properties": {"barrier for holes": {"bar": "missed, with an error in a change of 0.63 eV, where 0.5 was allowed and predicting no change gives 1.03", "least_change_taken_as_resolved": "0.65 eV"}}, "failed": {"barrier for electrons": "an error in a change of 1.63 eV, against a bar of 0.50 and 1.60 for predicting no change"}}, "known_limit": "Against 12 measured cases on GaN and SiC, ten of this method's conduction edges were within about 0.8 eV, as often high as low. MgO's was about 3 eV too low, and that of an oxide of Al and Ti 1.5 eV too high. So a change in the barrier for electrons between insulators was no better than predicting none.", "caveats": ["By our own rule, a cell is partly crystallised if its cations' strongest Bragg peak is over half a perfect crystal's. Glassy ones have 0.15 to 0.4 of it, and some lie between.", "The hybrid's gaps of these glasses can miss those of real films by about 2 eV either way. Silica's is 9.9 eV against a measured 8.9 (Afanas'ev and Stesmans, 2000), and MgO's barriers on GaN are 2.3 eV for holes and 0.1 for electrons, against a measured 1.2 and 2.8 (Supardan and colleagues, 2019)."], "quench_ps": 14.7, "partly_crystallised": false, "strongest_bragg_peak_of_the_cations": 0.214, "barriers_ev": {"electrons": 1.85, "holes": 1.218}, "r2scan_gap_at_one_k_point_ev": 2.068, "largest_force_left_ev_angstrom": 0.107, "structure_from_learned_potential": {"lattice_angstrom": [[9.567, 5.524, 0.0], [-9.567, 5.524, 0.0], [0.0, 0.0, 45.086]], "sites_fractional": [["Ga", 0.0108, 0.509, 0.6217], ["Ga", 0.1778, 0.8395, 0.6216], ["Ga", 0.0015, 0.0003, 0.6248], ["Ga", 0.1715, 0.3357, 0.6189], ["Ga", 0.3401, 0.6705, 0.6219], ["Ga", 0.3379, 0.1672, 0.6234], ["Ga", 0.5019, 0.5051, 0.6214], ["Ga", 0.6713, 0.8415, 0.6211], ["Ga", 0.5066, 0.0053, 0.6225], ["Ga", 0.6701, 0.3469, 0.6254], ["Ga", 0.8356, 0.6757, 0.6204], ["Ga", 0.8401, 0.1725, 0.6233], ["N", 0.1765, 0.6737, 0.607], ["N", 0.3415, 0.0041, 0.6073], ["N", 0.1689, 0.1637, 0.6085], ["N", 0.3355, 0.5036, 0.6068], ["N", 0.5051, 0.8397, 0.6072], ["N", 0.5018, 0.3367, 0.6084], ["N", 0.6671, 0.6726, 0.6068], ["N", 0.8399, 0.0068, 0.6079], ["N", 0.6731, 0.1778, 0.6108], ["N", 0.8403, 0.5073, 0.609], ["N", 0.0089, 0.8396, 0.6086], ["N", 0.0027, 0.3383, 0.6079], ["Ga", 0.1683, 0.6678, 0.5644], ["Ga", 0.3345, 0.0005, 0.5646], ["Ga", 0.1668, 0.1647, 0.5651], ["Ga", 0.3341, 0.5011, 0.5641], ["Ga", 0.5005, 0.8342, 0.5645], ["Ga", 0.5001, 0.3332, 0.5653], ["Ga", 0.6661, 0.6673, 0.5642], ["Ga", 0.8347, 0.001, 0.5649], ["Ga", 0.6675, 0.1686, 0.566], ["Ga", 0.8338, 0.5002, 0.5653], ["Ga", 0.0018, 0.835, 0.5651], ["Ga", 0.9996, 0.3338, 0.5646], ["N", 0.0, 0.5, 0.5505], ["N", 0.1667, 0.8333, 0.5505], ["N", 0.0, 0.0, 0.5505], ["N", 0.1667, 0.3333, 0.5505], ["N", 0.3333, 0.6667, 0.5505], ["N", 0.3333, 0.1667, 0.5505], ["N", 0.5, 0.5, 0.5505], ["N", 0.6667, 0.8333, 0.5505], ["N", 0.5, 0.0, 0.5505], ["N", 0.6667, 0.3333, 0.5505], ["N", 0.8333, 0.6667, 0.5505], ["N", 0.8333, 0.1667, 0.5505], ["Ga", 0.0, 0.5, 0.5071], ["Ga", 0.1667, 0.8333, 0.5071], ["Ga", 0.0, 0.0, 0.5071], ["Ga", 0.1667, 0.3333, 0.5071], ["Ga", 0.3333, 0.6667, 0.5071], ["Ga", 0.3333, 0.1667, 0.5071], ["Ga", 0.5, 0.5, 0.5071], ["Ga", 0.6667, 0.8333, 0.5071], ["Ga", 0.5, 0.0, 0.5071], ["Ga", 0.6667, 0.3333, 0.5071], ["Ga", 0.8333, 0.6667, 0.5071], ["Ga", 0.8333, 0.1667, 0.5071], ["N", 0.1667, 0.6667, 0.4929], ["N", 0.3333, 1.0, 0.4929], ["N", 0.1667, 0.1667, 0.4929], ["N", 0.3333, 0.5, 0.4929], ["N", 0.5, 0.8333, 0.4929], ["N", 0.5, 0.3333, 0.4929], ["N", 0.6667, 0.6667, 0.4929], ["N", 0.8333, 1.0, 0.4929], ["N", 0.6667, 0.1667, 0.4929], ["N", 0.8333, 0.5, 0.4929], ["N", 0.0, 0.8333, 0.4929], ["N", 1.0, 0.3333, 0.4929], ["Ga", 0.1667, 0.6667, 0.4495], ["Ga", 0.3333, 1.0, 0.4495], ["Ga", 0.1667, 0.1667, 0.4495], ["Ga", 0.3333, 0.5, 0.4495], ["Ga", 0.5, 0.8333, 0.4495], ["Ga", 0.5, 0.3333, 0.4495], ["Ga", 0.6667, 0.6667, 0.4495], ["Ga", 0.8333, 1.0, 0.4495], ["Ga", 0.6667, 0.1667, 0.4495], ["Ga", 0.8333, 0.5, 0.4495], ["Ga", 0.0, 0.8333, 0.4495], ["Ga", 1.0, 0.3333, 0.4495], ["N", 0.0, 0.5, 0.4353], ["N", 0.1667, 0.8333, 0.4353], ["N", 0.0, 0.0, 0.4353], ["N", 0.1667, 0.3333, 0.4353], ["N", 0.3333, 0.6667, 0.4353], ["N", 0.3333, 0.1667, 0.4353], ["N", 0.5, 0.5, 0.4353], ["N", 0.6667, 0.8333, 0.4353], ["N", 0.5, 0.0, 0.4353], ["N", 0.6667, 0.3333, 0.4353], ["N", 0.8333, 0.6667, 0.4353], ["N", 0.8333, 0.1667, 0.4353], ["Ga", 0.0, 0.5, 0.3919], ["Ga", 0.1667, 0.8333, 0.3919], ["Ga", 0.0, 0.0, 0.3919], ["Ga", 0.1667, 0.3333, 0.3919], ["Ga", 0.3333, 0.6667, 0.3919], ["Ga", 0.3333, 0.1667, 0.3919], ["Ga", 0.5, 0.5, 0.3919], ["Ga", 0.6667, 0.8333, 0.3919], ["Ga", 0.5, 0.0, 0.3919], ["Ga", 0.6667, 0.3333, 0.3919], ["Ga", 0.8333, 0.6667, 0.3919], ["Ga", 0.8333, 0.1667, 0.3919], ["N", 0.1667, 0.6667, 0.3777], ["N", 0.3333, 1.0, 0.3777], ["N", 0.1667, 0.1667, 0.3777], ["N", 0.3333, 0.5, 0.3777], ["N", 0.5, 0.8333, 0.3777], ["N", 0.5, 0.3333, 0.3777], ["N", 0.6667, 0.6667, 0.3777], ["N", 0.8333, 1.0, 0.3777], ["N", 0.6667, 0.1667, 0.3777], ["N", 0.8333, 0.5, 0.3777], ["N", 0.0, 0.8333, 0.3777], ["N", 1.0, 0.3333, 0.3777], ["H", 0.3333, 1.0, 0.3551], ["H", 0.1667, 0.1667, 0.3551], ["H", 0.3333, 0.5, 0.3551], ["H", 0.5, 0.8333, 0.3551], ["H", 0.6667, 0.6667, 0.3551], ["H", 0.6667, 0.1667, 0.3551], ["H", 0.8333, 0.5, 0.3551], ["H", 0.0, 0.8333, 0.3551], ["H", 1.0, 0.3333, 0.3551], ["Ga", 0.9956, 0.496, 0.0065], ["Ga", 0.1635, 0.8301, 0.9979], ["Ga", 0.9989, 0.0061, 0.9982], ["Ga", 0.1646, 0.3341, 0.0029], ["Ga", 0.3353, 0.6655, 0.0038], ["Ga", 0.3269, 0.1621, 0.0036], ["Ga", 0.4955, 0.499, 0.001], ["Ga", 0.6683, 0.8341, 0.0018], ["Ga", 0.494, 0.9966, 0.9979], ["Ga", 0.6505, 0.3224, 0.9972], ["Ga", 0.8267, 0.6642, 0.9968], ["Ga", 0.8282, 0.1644, 0.0004], ["N", 0.1631, 0.6639, 0.0146], ["N", 0.3281, 0.9924, 0.0147], ["N", 0.1627, 0.1665, 0.016], ["N", 0.3318, 0.499, 0.016], ["N", 0.5023, 0.8372, 0.0149], ["N", 0.4953, 0.3326, 0.0146], ["N", 0.6655, 0.6638, 0.0149], ["N", 0.8342, 0.0021, 0.0146], ["N", 0.6601, 0.1629, 0.0131], ["N", 0.8248, 0.4942, 0.0111], ["N", 0.996, 0.8325, 0.0108], ["N", 0.9932, 0.3302, 0.0162], ["Ga", 0.1672, 0.6679, 0.0585], ["Ga", 0.3332, 0.9982, 0.0576], ["Ga", 0.1657, 0.166, 0.0584], ["Ga", 0.3338, 0.4996, 0.0587], ["Ga", 0.5017, 0.8356, 0.0579], ["Ga", 0.4999, 0.3337, 0.0578], ["Ga", 0.6668, 0.6663, 0.0576], ["Ga", 0.8343, 0.0006, 0.0577], ["Ga", 0.6654, 0.1658, 0.0568], ["Ga", 0.8299, 0.4992, 0.0571], ["Ga", 0.9995, 0.8337, 0.056], ["Ga", 0.9989, 0.3317, 0.0591], ["N", 0.0, 0.5, 0.0718], ["N", 0.1667, 0.8333, 0.0718], ["N", 0.0, 0.0, 0.0718], ["N", 0.1667, 0.3333, 0.0718], ["N", 0.3333, 0.6667, 0.0718], ["N", 0.3333, 0.1667, 0.0718], ["N", 0.5, 0.5, 0.0718], ["N", 0.6667, 0.8333, 0.0718], ["N", 0.5, 0.0, 0.0718], ["N", 0.6667, 0.3333, 0.0718], ["N", 0.8333, 0.6667, 0.0718], ["N", 0.8333, 0.1667, 0.0718], ["Ga", 0.0, 0.5, 0.1152], ["Ga", 0.1667, 0.8333, 0.1152], ["Ga", 0.0, 0.0, 0.1152], ["Ga", 0.1667, 0.3333, 0.1152], ["Ga", 0.3333, 0.6667, 0.1152], ["Ga", 0.3333, 0.1667, 0.1152], ["Ga", 0.5, 0.5, 0.1152], ["Ga", 0.6667, 0.8333, 0.1152], ["Ga", 0.5, 0.0, 0.1152], ["Ga", 0.6667, 0.3333, 0.1152], ["Ga", 0.8333, 0.6667, 0.1152], ["Ga", 0.8333, 0.1667, 0.1152], ["N", 0.1667, 0.6667, 0.1294], ["N", 0.3333, 1.0, 0.1294], ["N", 0.1667, 0.1667, 0.1294], ["N", 0.3333, 0.5, 0.1294], ["N", 0.5, 0.8333, 0.1294], ["N", 0.5, 0.3333, 0.1294], ["N", 0.6667, 0.6667, 0.1294], ["N", 0.8333, 1.0, 0.1294], ["N", 0.6667, 0.1667, 0.1294], ["N", 0.8333, 0.5, 0.1294], ["N", 0.0, 0.8333, 0.1294], ["N", 1.0, 0.3333, 0.1294], ["Ga", 0.1667, 0.6667, 0.1728], ["Ga", 0.3333, 1.0, 0.1728], ["Ga", 0.1667, 0.1667, 0.1728], ["Ga", 0.3333, 0.5, 0.1728], ["Ga", 0.5, 0.8333, 0.1728], ["Ga", 0.5, 0.3333, 0.1728], ["Ga", 0.6667, 0.6667, 0.1728], ["Ga", 0.8333, 1.0, 0.1728], ["Ga", 0.6667, 0.1667, 0.1728], ["Ga", 0.8333, 0.5, 0.1728], ["Ga", 0.0, 0.8333, 0.1728], ["Ga", 1.0, 0.3333, 0.1728], ["N", 0.0, 0.5, 0.187], ["N", 0.1667, 0.8333, 0.187], ["N", 0.0, 0.0, 0.187], ["N", 0.1667, 0.3333, 0.187], ["N", 0.3333, 0.6667, 0.187], ["N", 0.3333, 0.1667, 0.187], ["N", 0.5, 0.5, 0.187], ["N", 0.6667, 0.8333, 0.187], ["N", 0.5, 0.0, 0.187], ["N", 0.6667, 0.3333, 0.187], ["N", 0.8333, 0.6667, 0.187], ["N", 0.8333, 0.1667, 0.187], ["Ga", 0.0, 0.5, 0.2304], ["Ga", 0.1667, 0.8333, 0.2304], ["Ga", 0.0, 0.0, 0.2304], ["Ga", 0.1667, 0.3333, 0.2304], ["Ga", 0.3333, 0.6667, 0.2304], ["Ga", 0.3333, 0.1667, 0.2304], ["Ga", 0.5, 0.5, 0.2304], ["Ga", 0.6667, 0.8333, 0.2304], ["Ga", 0.5, 0.0, 0.2304], ["Ga", 0.6667, 0.3333, 0.2304], ["Ga", 0.8333, 0.6667, 0.2304], ["Ga", 0.8333, 0.1667, 0.2304], ["N", 0.1667, 0.6667, 0.2446], ["N", 0.3333, 1.0, 0.2446], ["N", 0.1667, 0.1667, 0.2446], ["N", 0.3333, 0.5, 0.2446], ["N", 0.5, 0.8333, 0.2446], ["N", 0.5, 0.3333, 0.2446], ["N", 0.6667, 0.6667, 0.2446], ["N", 0.8333, 1.0, 0.2446], ["N", 0.6667, 0.1667, 0.2446], ["N", 0.8333, 0.5, 0.2446], ["N", 0.0, 0.8333, 0.2446], ["N", 1.0, 0.3333, 0.2446], ["H", 0.3333, 1.0, 0.2672], ["H", 0.1667, 0.1667, 0.2672], ["H", 0.3333, 0.5, 0.2672], ["H", 0.5, 0.8333, 0.2672], ["H", 0.6667, 0.6667, 0.2672], ["H", 0.6667, 0.1667, 0.2672], ["H", 0.8333, 0.5, 0.2672], ["H", 0.0, 0.8333, 0.2672], ["H", 1.0, 0.3333, 0.2672], ["Ta", 0.0363, 0.1996, 0.6867], ["O", 0.0237, 0.3877, 0.9175], ["Be", 0.3125, 0.5155, 0.8499], ["O", 0.9044, 0.3978, 0.7361], ["Be", 0.4238, 0.5789, 0.6786], ["O", 0.2921, 0.6525, 0.852], ["O", 0.6338, 0.5815, 0.8186], ["Be", 0.3732, 0.2502, 0.7738], ["O", 0.4533, 0.9889, 0.9565], ["O", 0.2026, 0.4051, 0.8746], ["O", 0.5616, 0.7994, 0.7664], ["O", 0.8998, 0.568, 0.6964], ["Ta", 0.6315, 0.6712, 0.9386], ["Be", 0.5113, 0.0379, 0.9202], ["Ta", 0.8948, 0.4609, 0.8427], ["Ta", 0.311, 0.7804, 0.9376], ["Be", 0.7133, 0.6576, 0.726], ["O", 0.4844, 0.6016, 0.8621], ["Be", 0.0078, 0.3502, 0.7418], ["O", 0.4958, 0.5254, 0.9603], ["O", 0.3906, 0.393, 0.7579], ["O", 0.6991, 0.831, 0.962], ["Ta", 0.6752, 0.6201, 0.8596], ["O", 0.8172, 0.7059, 0.6595], ["O", 0.3675, 0.6961, 0.964], ["O", 0.8183, 0.4386, 0.9253], ["O", 0.5414, 0.8593, 0.7068], ["Ta", 0.1753, 0.2219, 0.8837], ["O", 0.0339, 0.0671, 0.9588], ["O", 0.2134, 0.8424, 0.6631], ["O", 0.7913, 0.6416, 0.9559], ["O", 0.8145, 0.3167, 0.8739], ["Be", 0.3295, 0.1643, 0.6961], ["O", 0.1162, 0.0156, 0.8745], ["Ta", 0.32, 0.0463, 0.8701], ["O", 0.3487, 0.127, 0.662], ["O", 0.8022, 0.8023, 0.7101], ["O", 0.8658, 0.0602, 0.7128], ["Be", 0.9782, 0.9228, 0.8553], ["O", 0.8922, 0.3277, 0.8179], ["Be", 0.3641, 0.0008, 0.6766], ["O", 0.9816, 0.1413, 0.8983], ["O", 0.2892, 0.5716, 0.7639], ["Be", 0.9025, 0.233, 0.795], ["O", 0.014, 0.9723, 0.8231], ["O", 0.588, 0.2701, 0.9584], ["O", 0.0241, 0.9776, 0.7582], ["O", 0.6511, 0.1666, 0.9137], ["O", 0.0349, 0.5385, 0.8766], ["O", 0.4561, 0.8899, 0.9073], ["Ta", 0.1039, 0.6877, 0.6896], ["Ta", 0.4013, 0.7225, 0.7382], ["O", 0.6709, 0.411, 0.6637], ["Be", 0.51, 0.8298, 0.6718], ["O", 0.0849, 0.3332, 0.7157], ["O", 0.4015, 0.8909, 0.7528], ["O", 0.8274, 0.7956, 0.8609], ["Be", 0.4129, 0.4295, 0.7242], ["Be", 0.1872, 0.1339, 0.9483], ["O", 0.3005, 0.0502, 0.8241], ["O", 0.3419, 0.0881, 0.7684], ["O", 0.2166, 0.2066, 0.7885], ["O", 0.3059, 0.132, 0.9638], ["Be", 0.7735, 0.5725, 0.6777], ["Be", 0.9101, 0.4148, 0.9012], ["Ta", 0.4511, 0.7572, 0.8771], ["O", 0.6688, 0.5291, 0.7058], ["O", 0.6662, 0.0823, 0.7389], ["Be", 0.434, 0.125, 0.8008], ["O", 0.8434, 0.1754, 0.9597], ["Be", 0.8037, 0.8336, 0.6735], ["O", 0.0688, 0.5529, 0.6605], ["Be", 0.543, 0.0197, 0.8379], ["Be", 0.5416, 0.4233, 0.6819], ["O", 0.8595, 0.1687, 0.6648], ["Be", 0.1657, 0.6887, 0.8562], ["Ta", 0.6993, 0.0505, 0.6977], ["O", 0.0889, 0.8103, 0.7869], ["O", 0.1433, 0.3526, 0.9641], ["Ta", 0.9955, 0.9392, 0.7188], ["O", 0.0378, 0.3121, 0.7739], ["O", 0.9589, 0.9809, 0.6661], ["O", 0.5273, 0.1153, 0.8608], ["O", 0.262, 0.6409, 0.9082], ["O", 0.1457, 0.1203, 0.7045], ["O", 0.2298, 0.682, 0.7153], ["O", 0.5578, 0.8984, 0.8508], ["Be", 0.7849, 0.5541, 0.9277], ["O", 0.6969, 0.6244, 0.759], ["O", 0.6926, 0.2203, 0.6954], ["Ta", 0.6631, 0.4847, 0.7857], ["O", 0.3914, 0.6825, 0.6616], ["O", 0.5042, 0.2991, 0.7971], ["O", 0.5632, 0.7351, 0.9085], ["O", 0.6767, 0.8675, 0.6628], ["O", 0.5053, 0.978, 0.6641], ["O", 0.1628, 0.314, 0.6589], ["Ta", 0.2367, 0.3902, 0.7817], ["Be", 0.1393, 0.4921, 0.8939], ["O", 0.2404, 0.8504, 0.8684], ["O", 0.3439, 0.2391, 0.8692], ["Ta", 0.1407, 0.995, 0.7946], ["O", 0.1648, 0.7864, 0.9575], ["O", 0.219, 0.2416, 0.9233], ["O", 0.4194, 0.3231, 0.7035], ["O", 0.0678, 0.8244, 0.7124], ["O", 0.6941, 0.5897, 0.9058], ["O", 0.7878, 0.0796, 0.7908], ["O", 0.5275, 0.0473, 0.8045], ["Be", 0.6961, 0.2924, 0.9339], ["O", 0.3836, 0.0784, 0.9121], ["Ta", 0.7576, 0.3916, 0.716], ["Be", 0.6648, 0.2002, 0.8808], ["Be", 0.0027, 0.6701, 0.8011], ["O", 0.3557, 0.0411, 0.7098], ["O", 0.058, 0.6381, 0.8292], ["Ta", 0.6115, 0.9859, 0.7742], ["Ta", 0.0045, 0.2265, 0.9375], ["Be", 0.4294, 0.1364, 0.947], ["O", 0.7529, 0.5016, 0.8559], ["Be", 0.3626, 0.0049, 0.7419], ["O", 0.6607, 0.3676, 0.751], ["O", 0.4253, 0.5758, 0.7136], ["O", 0.4892, 0.5062, 0.6617], ["O", 0.8457, 0.536, 0.7995], ["O", 0.2848, 0.4474, 0.8189]]}, "structure_after_r2scan": {"lattice_angstrom": [[9.567, 5.524, 0.0], [-9.567, 5.524, 0.0], [0.0, 0.0, 45.086]], "sites_fractional": [["Ga", 0.0097, 0.5064, 0.6215], ["Ga", 0.1764, 0.8362, 0.6216], ["Ga", 0.0002, 0.9974, 0.6248], ["Ga", 0.1706, 0.3333, 0.619], ["Ga", 0.3394, 0.6677, 0.6219], ["Ga", 0.337, 0.1639, 0.6234], ["Ga", 0.5011, 0.5025, 0.6213], ["Ga", 0.6705, 0.8395, 0.6211], ["Ga", 0.505, 0.0021, 0.6226], ["Ga", 0.6692, 0.3437, 0.6253], ["Ga", 0.8343, 0.6728, 0.6203], ["Ga", 0.8393, 0.1702, 0.6233], ["N", 0.1758, 0.6713, 0.607], ["N", 0.3402, 0.001, 0.6072], ["N", 0.1681, 0.1615, 0.6087], ["N", 0.3348, 0.5011, 0.6068], ["N", 0.5043, 0.8373, 0.6072], ["N", 0.5012, 0.3342, 0.6085], ["N", 0.6663, 0.6707, 0.6068], ["N", 0.8392, 0.0047, 0.6079], ["N", 0.6721, 0.1748, 0.6109], ["N", 0.839, 0.5049, 0.609], ["N", 0.0079, 0.837, 0.6087], ["N", 0.0021, 0.3359, 0.6079], ["Ga", 0.1683, 0.6676, 0.5644], ["Ga", 0.3344, 0.0002, 0.5646], ["Ga", 0.1667, 0.1644, 0.5652], ["Ga", 0.3339, 0.5008, 0.5641], ["Ga", 0.5004, 0.8339, 0.5645], ["Ga", 0.5, 0.3329, 0.5653], ["Ga", 0.666, 0.6672, 0.5642], ["Ga", 0.8346, 0.0008, 0.5649], ["Ga", 0.6674, 0.1682, 0.566], ["Ga", 0.8336, 0.5, 0.5653], ["Ga", 0.0017, 0.8347, 0.5651], ["Ga", 0.9996, 0.3334, 0.5647], ["N", 0.0, 0.5, 0.5505], ["N", 0.1667, 0.8333, 0.5505], ["N", 0.0, 0.0, 0.5505], ["N", 0.1667, 0.3333, 0.5505], ["N", 0.3333, 0.6667, 0.5505], ["N", 0.3333, 0.1667, 0.5505], ["N", 0.5, 0.5, 0.5505], ["N", 0.6667, 0.8333, 0.5505], ["N", 0.5, 0.0, 0.5505], ["N", 0.6667, 0.3333, 0.5505], ["N", 0.8333, 0.6667, 0.5505], ["N", 0.8333, 0.1667, 0.5505], ["Ga", 0.0, 0.5, 0.5071], ["Ga", 0.1667, 0.8333, 0.5071], ["Ga", 0.0, 0.0, 0.5071], ["Ga", 0.1667, 0.3333, 0.5071], ["Ga", 0.3333, 0.6667, 0.5071], ["Ga", 0.3333, 0.1667, 0.5071], ["Ga", 0.5, 0.5, 0.5071], ["Ga", 0.6667, 0.8333, 0.5071], ["Ga", 0.5, 0.0, 0.5071], ["Ga", 0.6667, 0.3333, 0.5071], ["Ga", 0.8333, 0.6667, 0.5071], ["Ga", 0.8333, 0.1667, 0.5071], ["N", 0.1667, 0.6667, 0.4929], ["N", 0.3333, 1.0, 0.4929], ["N", 0.1667, 0.1667, 0.4929], ["N", 0.3333, 0.5, 0.4929], ["N", 0.5, 0.8333, 0.4929], ["N", 0.5, 0.3333, 0.4929], ["N", 0.6667, 0.6667, 0.4929], ["N", 0.8333, 1.0, 0.4929], ["N", 0.6667, 0.1667, 0.4929], ["N", 0.8333, 0.5, 0.4929], ["N", 0.0, 0.8333, 0.4929], ["N", 1.0, 0.3333, 0.4929], ["Ga", 0.1667, 0.6667, 0.4495], ["Ga", 0.3333, 1.0, 0.4495], ["Ga", 0.1667, 0.1667, 0.4495], ["Ga", 0.3333, 0.5, 0.4495], ["Ga", 0.5, 0.8333, 0.4495], ["Ga", 0.5, 0.3333, 0.4495], ["Ga", 0.6667, 0.6667, 0.4495], ["Ga", 0.8333, 1.0, 0.4495], ["Ga", 0.6667, 0.1667, 0.4495], ["Ga", 0.8333, 0.5, 0.4495], ["Ga", 0.0, 0.8333, 0.4495], ["Ga", 1.0, 0.3333, 0.4495], ["N", 0.0, 0.5, 0.4353], ["N", 0.1667, 0.8333, 0.4353], ["N", 0.0, 0.0, 0.4353], ["N", 0.1667, 0.3333, 0.4353], ["N", 0.3333, 0.6667, 0.4353], ["N", 0.3333, 0.1667, 0.4353], ["N", 0.5, 0.5, 0.4353], ["N", 0.6667, 0.8333, 0.4353], ["N", 0.5, 0.0, 0.4353], ["N", 0.6667, 0.3333, 0.4353], ["N", 0.8333, 0.6667, 0.4353], ["N", 0.8333, 0.1667, 0.4353], ["Ga", 0.0, 0.5, 0.3919], ["Ga", 0.1667, 0.8333, 0.3919], ["Ga", 0.0, 0.0, 0.3919], ["Ga", 0.1667, 0.3333, 0.3919], ["Ga", 0.3333, 0.6667, 0.3919], ["Ga", 0.3333, 0.1667, 0.3919], ["Ga", 0.5, 0.5, 0.3919], ["Ga", 0.6667, 0.8333, 0.3919], ["Ga", 0.5, 0.0, 0.3919], ["Ga", 0.6667, 0.3333, 0.3919], ["Ga", 0.8333, 0.6667, 0.3919], ["Ga", 0.8333, 0.1667, 0.3919], ["N", 0.1667, 0.6667, 0.3777], ["N", 0.3333, 1.0, 0.3777], ["N", 0.1667, 0.1667, 0.3777], ["N", 0.3333, 0.5, 0.3777], ["N", 0.5, 0.8333, 0.3777], ["N", 0.5, 0.3333, 0.3777], ["N", 0.6667, 0.6667, 0.3777], ["N", 0.8333, 1.0, 0.3777], ["N", 0.6667, 0.1667, 0.3777], ["N", 0.8333, 0.5, 0.3777], ["N", 0.0, 0.8333, 0.3777], ["N", 1.0, 0.3333, 0.3777], ["H", 0.3333, 1.0, 0.3551], ["H", 0.1667, 0.1667, 0.3551], ["H", 0.3333, 0.5, 0.3551], ["H", 0.5, 0.8333, 0.3551], ["H", 0.6667, 0.6667, 0.3551], ["H", 0.6667, 0.1667, 0.3551], ["H", 0.8333, 0.5, 0.3551], ["H", 0.0, 0.8333, 0.3551], ["H", 1.0, 0.3333, 0.3551], ["Ga", 0.9957, 0.4957, 0.0062], ["Ga", 0.163, 0.8298, 0.9977], ["Ga", 0.9982, 0.0049, 0.9981], ["Ga", 0.1633, 0.3335, 0.0023], ["Ga", 0.3344, 0.6651, 0.0032], ["Ga", 0.3264, 0.1616, 0.0031], ["Ga", 0.4947, 0.4983, 0.0007], ["Ga", 0.6679, 0.8328, 0.0011], ["Ga", 0.4931, 0.9956, 0.9976], ["Ga", 0.6499, 0.3211, 0.9969], ["Ga", 0.8255, 0.6626, 0.9966], ["Ga", 0.8275, 0.1636, 0.0004], ["N", 0.1631, 0.6639, 0.0146], ["N", 0.3277, 0.9921, 0.0146], ["N", 0.1625, 0.1664, 0.0158], ["N", 0.3308, 0.4986, 0.0158], ["N", 0.502, 0.8363, 0.0145], ["N", 0.4947, 0.3318, 0.0145], ["N", 0.6647, 0.6631, 0.0148], ["N", 0.8333, 0.0008, 0.0145], ["N", 0.6594, 0.1618, 0.0132], ["N", 0.8244, 0.4932, 0.0114], ["N", 0.9952, 0.8313, 0.0109], ["N", 0.9924, 0.3295, 0.0161], ["Ga", 0.1673, 0.668, 0.0583], ["Ga", 0.3331, 0.9982, 0.0574], ["Ga", 0.1657, 0.1661, 0.0582], ["Ga", 0.3336, 0.4996, 0.0584], ["Ga", 0.5017, 0.8356, 0.0576], ["Ga", 0.4997, 0.3336, 0.0575], ["Ga", 0.6666, 0.6663, 0.0574], ["Ga", 0.834, 0.0003, 0.0574], ["Ga", 0.6651, 0.1656, 0.0567], ["Ga", 0.8298, 0.4991, 0.0569], ["Ga", 0.9993, 0.8334, 0.0559], ["Ga", 0.9989, 0.3316, 0.0589], ["N", 0.0, 0.5, 0.0718], ["N", 0.1667, 0.8333, 0.0718], ["N", 0.0, 0.0, 0.0718], ["N", 0.1667, 0.3333, 0.0718], ["N", 0.3333, 0.6667, 0.0718], ["N", 0.3333, 0.1667, 0.0718], ["N", 0.5, 0.5, 0.0718], ["N", 0.6667, 0.8333, 0.0718], ["N", 0.5, 0.0, 0.0718], ["N", 0.6667, 0.3333, 0.0718], ["N", 0.8333, 0.6667, 0.0718], ["N", 0.8333, 0.1667, 0.0718], ["Ga", 0.0, 0.5, 0.1152], ["Ga", 0.1667, 0.8333, 0.1152], ["Ga", 0.0, 0.0, 0.1152], ["Ga", 0.1667, 0.3333, 0.1152], ["Ga", 0.3333, 0.6667, 0.1152], ["Ga", 0.3333, 0.1667, 0.1152], ["Ga", 0.5, 0.5, 0.1152], ["Ga", 0.6667, 0.8333, 0.1152], ["Ga", 0.5, 0.0, 0.1152], ["Ga", 0.6667, 0.3333, 0.1152], ["Ga", 0.8333, 0.6667, 0.1152], ["Ga", 0.8333, 0.1667, 0.1152], ["N", 0.1667, 0.6667, 0.1294], ["N", 0.3333, 1.0, 0.1294], ["N", 0.1667, 0.1667, 0.1294], ["N", 0.3333, 0.5, 0.1294], ["N", 0.5, 0.8333, 0.1294], ["N", 0.5, 0.3333, 0.1294], ["N", 0.6667, 0.6667, 0.1294], ["N", 0.8333, 1.0, 0.1294], ["N", 0.6667, 0.1667, 0.1294], ["N", 0.8333, 0.5, 0.1294], ["N", 0.0, 0.8333, 0.1294], ["N", 1.0, 0.3333, 0.1294], ["Ga", 0.1667, 0.6667, 0.1728], ["Ga", 0.3333, 1.0, 0.1728], ["Ga", 0.1667, 0.1667, 0.1728], ["Ga", 0.3333, 0.5, 0.1728], ["Ga", 0.5, 0.8333, 0.1728], ["Ga", 0.5, 0.3333, 0.1728], ["Ga", 0.6667, 0.6667, 0.1728], ["Ga", 0.8333, 1.0, 0.1728], ["Ga", 0.6667, 0.1667, 0.1728], ["Ga", 0.8333, 0.5, 0.1728], ["Ga", 0.0, 0.8333, 0.1728], ["Ga", 1.0, 0.3333, 0.1728], ["N", 0.0, 0.5, 0.187], ["N", 0.1667, 0.8333, 0.187], ["N", 0.0, 0.0, 0.187], ["N", 0.1667, 0.3333, 0.187], ["N", 0.3333, 0.6667, 0.187], ["N", 0.3333, 0.1667, 0.187], ["N", 0.5, 0.5, 0.187], ["N", 0.6667, 0.8333, 0.187], ["N", 0.5, 0.0, 0.187], ["N", 0.6667, 0.3333, 0.187], ["N", 0.8333, 0.6667, 0.187], ["N", 0.8333, 0.1667, 0.187], ["Ga", 0.0, 0.5, 0.2304], ["Ga", 0.1667, 0.8333, 0.2304], ["Ga", 0.0, 0.0, 0.2304], ["Ga", 0.1667, 0.3333, 0.2304], ["Ga", 0.3333, 0.6667, 0.2304], ["Ga", 0.3333, 0.1667, 0.2304], ["Ga", 0.5, 0.5, 0.2304], ["Ga", 0.6667, 0.8333, 0.2304], ["Ga", 0.5, 0.0, 0.2304], ["Ga", 0.6667, 0.3333, 0.2304], ["Ga", 0.8333, 0.6667, 0.2304], ["Ga", 0.8333, 0.1667, 0.2304], ["N", 0.1667, 0.6667, 0.2446], ["N", 0.3333, 1.0, 0.2446], ["N", 0.1667, 0.1667, 0.2446], ["N", 0.3333, 0.5, 0.2446], ["N", 0.5, 0.8333, 0.2446], ["N", 0.5, 0.3333, 0.2446], ["N", 0.6667, 0.6667, 0.2446], ["N", 0.8333, 1.0, 0.2446], ["N", 0.6667, 0.1667, 0.2446], ["N", 0.8333, 0.5, 0.2446], ["N", 0.0, 0.8333, 0.2446], ["N", 1.0, 0.3333, 0.2446], ["H", 0.3333, 1.0, 0.2672], ["H", 0.1667, 0.1667, 0.2672], ["H", 0.3333, 0.5, 0.2672], ["H", 0.5, 0.8333, 0.2672], ["H", 0.6667, 0.6667, 0.2672], ["H", 0.6667, 0.1667, 0.2672], ["H", 0.8333, 0.5, 0.2672], ["H", 0.0, 0.8333, 0.2672], ["H", 1.0, 0.3333, 0.2672], ["Ta", 0.0354, 0.197, 0.6868], ["O", 0.0176, 0.38, 0.9166], ["Be", 0.3051, 0.5062, 0.8493], ["O", 0.8969, 0.3874, 0.7354], ["Be", 0.4217, 0.5733, 0.6785], ["O", 0.2836, 0.6421, 0.8516], ["O", 0.6278, 0.575, 0.8183], ["Be", 0.3669, 0.2411, 0.7739], ["O", 0.4494, 0.9861, 0.9566], ["O", 0.196, 0.397, 0.8744], ["O", 0.5565, 0.7886, 0.7663], ["O", 0.8971, 0.5624, 0.6965], ["Ta", 0.6277, 0.6656, 0.9381], ["Be", 0.5051, 0.0335, 0.9184], ["Ta", 0.889, 0.4545, 0.8417], ["Ta", 0.3066, 0.7778, 0.9369], ["Be", 0.7078, 0.6518, 0.7258], ["O", 0.4771, 0.5938, 0.8615], ["Be", 0.0018, 0.3425, 0.7417], ["O", 0.4928, 0.5206, 0.9602], ["O", 0.384, 0.382, 0.7577], ["O", 0.6979, 0.8268, 0.9615], ["Ta", 0.6696, 0.6132, 0.859], ["O", 0.8132, 0.6999, 0.6595], ["O", 0.3638, 0.6942, 0.9634], ["O", 0.8149, 0.4333, 0.9248], ["O", 0.5375, 0.8519, 0.7067], ["Ta", 0.1695, 0.2144, 0.8836], ["O", 0.0315, 0.0637, 0.9588], ["O", 0.2104, 0.8362, 0.663], ["O", 0.7888, 0.6361, 0.956], ["O", 0.8092, 0.3105, 0.8732], ["Be", 0.3297, 0.1585, 0.6959], ["O", 0.1108, 0.0086, 0.874], ["Ta", 0.3142, 0.0381, 0.8691], ["O", 0.3459, 0.1203, 0.6619], ["O", 0.7977, 0.7963, 0.71], ["O", 0.8657, 0.0545, 0.7125], ["Be", 0.9735, 0.9131, 0.8547], ["O", 0.8875, 0.3214, 0.8173], ["Be", 0.361, 0.9934, 0.6765], ["O", 0.9764, 0.1319, 0.8988], ["O", 0.283, 0.5601, 0.7634], ["Be", 0.8967, 0.224, 0.7948], ["O", 0.0109, 0.9568, 0.8223], ["O", 0.5867, 0.2658, 0.9585], ["O", 0.0184, 0.9675, 0.7578], ["O", 0.6469, 0.1617, 0.9132], ["O", 0.029, 0.5315, 0.8761], ["O", 0.454, 0.8839, 0.9073], ["Ta", 0.101, 0.6816, 0.6896], ["Ta", 0.3969, 0.7128, 0.7383], ["O", 0.6702, 0.4043, 0.6643], ["Be", 0.5065, 0.8246, 0.6719], ["O", 0.0829, 0.3287, 0.716], ["O", 0.4001, 0.8838, 0.7528], ["O", 0.8219, 0.7886, 0.8606], ["Be", 0.4099, 0.4218, 0.7242], ["Be", 0.1844, 0.1308, 0.9479], ["O", 0.2975, 0.0415, 0.8242], ["O", 0.3374, 0.0789, 0.7683], ["O", 0.21, 0.1953, 0.7883], ["O", 0.3036, 0.1295, 0.9634], ["Be", 0.7724, 0.568, 0.6779], ["Be", 0.9049, 0.4095, 0.9002], ["Ta", 0.4425, 0.7478, 0.8765], ["O", 0.6664, 0.5243, 0.7057], ["O", 0.6666, 0.0713, 0.7393], ["Be", 0.4303, 0.1172, 0.8005], ["O", 0.8395, 0.1728, 0.9597], ["Be", 0.8002, 0.8278, 0.6734], ["O", 0.0652, 0.5478, 0.6604], ["Be", 0.538, 0.0128, 0.8375], ["Be", 0.5401, 0.4189, 0.6817], ["O", 0.859, 0.1656, 0.6649], ["Be", 0.1588, 0.6806, 0.8559], ["Ta", 0.6966, 0.0423, 0.6979], ["O", 0.0881, 0.7998, 0.7851], ["O", 0.1393, 0.3502, 0.9637], ["Ta", 0.9918, 0.9339, 0.7182], ["O", 0.0296, 0.3017, 0.7735], ["O", 0.9564, 0.9752, 0.666], ["O", 0.5223, 0.1078, 0.8607], ["O", 0.2551, 0.6357, 0.9079], ["O", 0.143, 0.1153, 0.7045], ["O", 0.2279, 0.6759, 0.7152], ["O", 0.5487, 0.889, 0.8504], ["Be", 0.7815, 0.5491, 0.9276], ["O", 0.6883, 0.6167, 0.7588], ["O", 0.6854, 0.209, 0.6957], ["Ta", 0.6561, 0.4769, 0.7851], ["O", 0.3894, 0.6772, 0.6616], ["O", 0.4986, 0.2907, 0.797], ["O", 0.5533, 0.724, 0.9084], ["O", 0.6746, 0.864, 0.6629], ["O", 0.5002, 0.9705, 0.664], ["O", 0.1616, 0.3119, 0.6591], ["Ta", 0.2284, 0.3785, 0.7813], ["Be", 0.1337, 0.4856, 0.8934], ["O", 0.2362, 0.8418, 0.8684], ["O", 0.3378, 0.2309, 0.8695], ["Ta", 0.1362, 0.9833, 0.7934], ["O", 0.1626, 0.7858, 0.9576], ["O", 0.2143, 0.2382, 0.9232], ["O", 0.4183, 0.3174, 0.7032], ["O", 0.0643, 0.8192, 0.7117], ["O", 0.6918, 0.5855, 0.9057], ["O", 0.7835, 0.0698, 0.7916], ["O", 0.5241, 0.0414, 0.8043], ["Be", 0.6932, 0.2871, 0.9336], ["O", 0.3789, 0.0697, 0.9119], ["Ta", 0.7507, 0.3833, 0.7153], ["Be", 0.6602, 0.1951, 0.8803], ["Be", 0.9979, 0.6622, 0.8002], ["O", 0.3534, 0.0344, 0.7098], ["O", 0.0524, 0.6326, 0.8288], ["Ta", 0.608, 0.9752, 0.7746], ["Ta", 0.9997, 0.2217, 0.9373], ["Be", 0.4254, 0.1274, 0.9471], ["O", 0.7463, 0.4941, 0.8555], ["Be", 0.3597, 0.9963, 0.7418], ["O", 0.6559, 0.3609, 0.7506], ["O", 0.424, 0.5691, 0.7135], ["O", 0.4879, 0.5014, 0.6615], ["O", 0.8398, 0.5296, 0.799], ["O", 0.2741, 0.4353, 0.8187]]}, "definitions": "The barrier for holes is the channel's valence edge less the insulator's, and that for electrons is the insulator's conduction edge less the channel's. By our own rule, the glass's valence edge passes over one filled level for every 20 anions, which in oxides usually puts it 0.2 to 0.7 eV under the highest, and with nitrogen can put it further. Its conduction edge passes over up to as many empty levels that are spread over fewer than ten atoms.", "run_times": ["r²SCAN and HSE06 on the channel's crystal (4 atoms): 11 s on 16 vCPUs (Intel Xeon).", "melt, quench and vibrations of the glass with PET-MAD, 6 runs (117 atoms): 2,863 to 4,003 s each on 4 vCPUs (AMD EPYC).", "r²SCAN relaxation of the glass in the DFT code, 6 runs (117 atoms): 340 to 501 s each on 16 vCPUs (AMD EPYC, Intel Xeon).", "levels of the glass in the DFT code, once with HSE06 and twice with dielectric-dependent PBE0, 6 runs (117 atoms): 192 to 860 s each on 16 vCPUs (AMD EPYC, Intel Xeon).", "melt and quench of the insulator on the channel with PET-MAD, 10 runs (294 atoms): 1,228 to 2,573 s each on 16 vCPUs (AMD EPYC).", "r²SCAN relaxation of the stack in the DFT code, 10 runs (384 atoms): 313 to 788 s each on 16 vCPUs (AMD EPYC, Intel Xeon)."]}